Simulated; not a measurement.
{"material": "amorphous SiO₂/largely crystalline HfO₂ with an oxide layer of 75% Ga and 25% Sm", "family": "dipole layers between amorphous silica and largely crystalline hafnia", "design": {"dopant": "Ga", "codopant": "Sm", "share": 25}, "added_cations_1e14_per_cm2": {"Ga": 5.44, "Sm": 1.81}, "method": "Learned potentials made this structure. NEP89 quenched the two films, and PET-MAD relaxed them, and then, with every mass set to 25 u, melted the middle of the stack at 5000 K, held it at 3200 K for 4.5 ps, cooled it to 1400 K in 9 ps and then to 100 K, and relaxed it. r²SCAN in our DFT code at 500 eV (PAW, Γ point, dipole correction) then relaxed it for up to 12 steps, towards 0.12 eV/Å. Atoms tagged 0 stayed where the potentials put them, and those tagged 2 moved as one body. The undoped stacks' and crystalline oxides' values were calculated beforehand in our DFT code, with the same PAW files. A threshold shift is the vacuum step of a blank, which is the same stack with a layer of HfO₂, less this stack's. The learned potential is poor for open 4f shells, so it melted Y in place of Sm, and only the DFT relaxation tells the two apart. There Sm is trivalent, with its 4f electrons held in the core, so their levels are left out of the gap.", "check_against_measurements": "This method missed its check: for six elements, differences between mean shifts were 0.32 V off, where 0.25 was allowed and predicting no change gives 0.44. That supports a large change's direction, and not its size. The other quantities are unchecked. No measured shift was compared for Ga. No measured shift was compared for Sm.", "limits": "There is no silicon channel, gate metal or fixed charge, and the layer was put at the interface by hand. The potentials have no explicit long-range electrostatics. PET-MAD's energies favour large dipoles more than r²SCAN's do, so it probably exaggerates differences between layers. The slab's free faces can set its gap. The melt's height is fixed by an assumed volume for each oxide, which the added thickness mostly repeats.", "note": "This is one small glass. Its step scatters from glass to glass by 0.6 to 1.2 V, depending on the layer, so only the mean of many is a prediction. A state's shares are as our DFT code divides it among the atoms, and another division would give other shares.", "caution": "Some of these results are doubtful; see the notes after them.", "zero_of_the_shifts": "The blank only adds HfO₂ to HfO₂, which should shift nothing, yet its vacuum step lies 0.26 ± 0.05 V from that of the stack with no layer, for an unknown cause. So the zero of these shifts is unsure by about that much, and those from the blank were mostly more negative than the measured ones. This layer's mean shift is negative from the blank and positive from the stack with no layer, so the calculation doesn't show which way it moves a threshold.", "threshold_shift_of_all_cells_V": {"mean": -0.118, "standard_error": 0.086, "cells": 127, "mean_from_the_stack_with_no_layer": 0.145}, "r2SCAN": {"vacuum_step_hafnia_less_silica_eV": 1.692, "slab_gap_eV": 1.08, "highest_filled_state_shares": {"O": 0.94, "Si": 0.0, "Hf": 0.04, "Ga": 0.01, "Sm": 0.0}, "lowest_empty_state_shares": {"O": 0.56, "Si": 0.44, "Hf": 0.0, "Ga": 0.0, "Sm": 0.0}, "threshold_shift_V": -3.369, "largest_force_left_eV_per_angstrom": 0.31, "dopants": {"Ga": {"effective_coordination_number": 4.29, "oxygen_bond_angstrom": 1.895, "share_of_its_oxygens_on_Si": 0.26, "share_of_its_oxygens_on_Hf": 0.7}, "Sm": {"effective_coordination_number": 4.92, "oxygen_bond_angstrom": 2.318, "share_of_its_oxygens_on_Si": 0.45, "share_of_its_oxygens_on_Hf": 0.55}}, "Si_O_Si_bridges": 43, "oxygens_on_one_Si": 9, "O_O_bonds": 0}, "structure_from_the_learned_potentials": {"cell_angstrom": [10.5, 10.5, 29.0], "elements": "O O O O Si O O Si Si Si O O Si O O O O Si Si O O O O O Si Si O Si O O O O O Si Si Si O Si Si Si Si O O O O O O Si O O O O O O O O O O Si Si Si O O Si O O Si O O O Si O O O Hf O O Hf O O O Hf O O Hf O Hf Hf O O O O Hf Hf Hf O O O Hf Hf O O O O O O O Hf Hf Hf Hf O O Hf Hf O O O O Hf O O Hf Hf O Hf O Hf O O O Hf O O O O O O Hf O O O O O O Ga Sm O O O O Ga O O O Sm Ga Ga O Ga Ga O O O", "tags": "01001011111001110110111010011010100000000111001001101010000100000110111021211212122221222112111221122222221111111222111112112112121212122222121111111111111111111111", "positions_angstrom": [[6.782, 2.084, 7.601], [8.5, 9.549, 14.462], [2.41, 1.189, 8.398], [6.141, 0.869, 5.361], [0.954, 5.667, 11.53], [6.708, 7.78, 6.629], [4.92, 7.374, 12.357], [9.368, 0.902, 11.99], [9.887, 6.603, 9.008], [5.678, 8.092, 13.629], [1.917, 3.234, 13.01], [4.824, 8.987, 5.482], [7.979, 6.825, 7.048], [5.32, 2.514, 12.152], [4.622, 5.95, 10.228], [10.473, 6.675, 10.472], [10.348, 5.186, 8.283], [2.426, 0.587, 9.893], [7.263, 0.005, 13.844], [9.706, 1.882, 8.003], [1.446, 1.525, 10.791], [6.987, 7.231, 14.227], [9.415, 9.095, 16.828], [5.014, 4.557, 7.798], [4.862, 2.1, 10.656], [10.426, 5.354, 6.667], [1.465, 5.712, 6.216], [1.023, 2.791, 11.739], [2.051, 9.493, 9.503], [2.702, 5.34, 8.493], [0.89, 4.193, 10.843], [10.083, 3.88, 6.111], [10.056, 2.348, 12.264], [9.359, 0.531, 8.838], [7.016, 2.098, 5.988], [4.957, 0.007, 6.089], [5.346, 5.989, 5.539], [6.513, 0.741, 8.458], [1.21, 9.049, 8.121], [5.143, 7.518, 6.149], [9.977, 2.309, 6.457], [6.307, 9.478, 13.038], [10.131, 10.059, 12.504], [0.209, 5.635, 12.976], [9.336, 6.486, 6.172], [7.905, 10.429, 8.476], [3.833, 0.822, 10.625], [2.366, 6.455, 7.366], [0.948, 1.643, 6.122], [4.557, 8.52, 14.682], [6.12, 1.395, 9.882], [7.331, 5.355, 7.237], [0.41, 8.414, 14.568], [8.602, 1.874, 5.648], [4.171, 3.417, 9.898], [1.222, 7.476, 7.912], [6.362, 3.542, 5.588], [3.753, 7.246, 7.012], [2.174, 0.802, 6.802], [4.137, 6.095, 11.812], [5.979, 4.816, 6.518], [10.334, 9.829, 8.397], [5.356, 10.391, 7.687], [4.13, 4.898, 9.114], [1.809, 9.721, 6.774], [2.476, 6.212, 11.685], [5.399, 3.598, 13.397], [3.577, 0.885, 5.982], [9.298, 0.797, 10.386], [4.559, 4.871, 12.774], [10.16, 9.765, 14.142], [8.545, 7.534, 8.367], [7.545, 5.538, 21.812], [9.061, 4.09, 19.464], [2.293, 6.658, 22.109], [2.2, 6.98, 19.985], [9.156, 1.731, 16.491], [9.295, 1.406, 22.11], [7.72, 6.991, 18.078], [7.543, 8.065, 21.62], [9.124, 1.631, 19.931], [4.043, 4.074, 23.209], [4.035, 2.817, 21.626], [5.794, 8.03, 23.572], [2.293, 1.409, 22.11], [2.415, 9.534, 19.812], [5.795, 6.656, 22.104], [4.043, 9.323, 23.207], [2.296, 5.224, 23.639], [0.475, 1.346, 18.283], [9.366, 6.858, 19.945], [0.54, 8.064, 21.623], [7.606, 8.32, 19.581], [2.332, 0.449, 18.274], [4.088, 3.068, 19.427], [5.797, 5.222, 23.633], [0.542, 2.815, 21.628], [5.744, 9.365, 19.872], [5.693, 0.296, 18.483], [5.794, 1.406, 22.109], [9.294, 2.779, 23.581], [2.291, 8.031, 23.578], [5.794, 10.47, 23.636], [2.295, 10.472, 23.637], [4.043, 0.292, 21.817], [7.543, 2.814, 21.625], [5.902, 6.847, 19.914], [9.261, 5.56, 18.084], [5.882, 5.714, 18.13], [0.485, 3.031, 19.428], [3.966, 8.172, 19.559], [4.124, 4.2, 17.468], [7.238, 1.681, 18.095], [0.543, 9.32, 23.208], [7.544, 9.319, 23.206], [9.294, 10.469, 23.637], [5.807, 7.252, 16.672], [4.117, 9.429, 17.746], [2.072, 1.981, 16.36], [9.067, 0.422, 18.076], [0.434, 4.333, 17.785], [7.544, 0.29, 21.819], [2.235, 5.548, 17.654], [7.774, 8.05, 16.2], [9.293, 8.028, 23.575], [0.628, 8.258, 19.487], [5.94, 4.051, 19.436], [7.545, 4.072, 23.205], [4.126, 1.559, 17.987], [9.293, 5.222, 23.635], [7.46, 4.604, 17.179], [0.544, 4.071, 23.212], [2.351, 1.725, 19.937], [5.793, 2.782, 23.577], [2.422, 7.296, 16.395], [0.544, 0.288, 21.818], [0.546, 5.536, 21.819], [2.292, 2.781, 23.582], [9.296, 6.655, 22.106], [4.035, 8.066, 21.623], [5.65, 1.575, 20.058], [4.043, 5.54, 21.818], [1.206, 9.371, 17.73], [2.339, 4.186, 19.372], [0.45, 6.87, 17.875], [4.124, 8.027, 16.366], [7.243, 2.66, 16.011], [10.103, 3.732, 14.925], [4.782, 3.065, 14.807], [6.937, 3.971, 13.866], [7.939, 0.985, 12.727], [0.674, 8.207, 16.385], [2.294, 4.714, 15.622], [9.032, 6.487, 15.955], [7.261, 9.6, 17.821], [8.577, 5.444, 14.184], [1.153, 4.42, 14.228], [7.542, 2.916, 19.672], [6.638, 0.791, 15.073], [3.404, 3.205, 16.008], [0.29, 2.085, 15.734], [3.97, 6.567, 18.283], [0.335, 0.578, 14.721], [9.352, 9.429, 19.567]]}, "structure_after_r2SCAN": {"cell_angstrom": [10.5, 10.5, 29.0], "elements": "O O O O Si O O Si Si Si O O Si O O O O Si Si O O O O O Si Si O Si O O O O O Si Si Si O Si Si Si Si O O O O O O Si O O O O O O O O O O Si Si Si O O Si O O Si O O O Si O O O Hf O O Hf O O O Hf O O Hf O Hf Hf O O O O Hf Hf Hf O O O Hf Hf O O O O O O O Hf Hf Hf Hf O O Hf Hf O O O O Hf O O Hf Hf O Hf O Hf O O O Hf O O O O O O Hf O O O O O O Ga Sm O O O O Ga O O O Sm Ga Ga O Ga Ga O O O", "tags": "01001011111001110110111010011010100000000111001001101010000100000110111021211212122221222112111221122222221111111222111112112112121212122222121111111111111111111111", "positions_angstrom": [[6.782, 2.084, 7.601], [8.108, 9.657, 14.248], [2.41, 1.189, 8.398], [6.141, 0.869, 5.361], [0.869, 5.639, 11.484], [6.708, 7.78, 6.629], [4.633, 7.522, 12.178], [9.172, 0.996, 11.949], [9.834, 6.578, 9.01], [5.376, 8.253, 13.443], [1.812, 3.235, 12.947], [4.824, 8.987, 5.482], [7.979, 6.825, 7.048], [5.2, 2.58, 12.07], [4.638, 5.977, 10.164], [10.345, 6.656, 10.48], [10.348, 5.186, 8.283], [2.373, 0.585, 9.902], [6.918, 0.128, 13.626], [9.706, 1.882, 8.003], [1.361, 1.519, 10.755], [6.651, 7.372, 14.026], [8.956, 9.12, 16.573], [5.014, 4.557, 7.798], [4.789, 2.1, 10.611], [10.426, 5.354, 6.667], [1.465, 5.712, 6.216], [0.911, 2.794, 11.695], [2.039, 9.49, 9.494], [2.702, 5.34, 8.493], [0.786, 4.178, 10.766], [10.083, 3.88, 6.111], [9.924, 2.414, 12.206], [9.359, 0.531, 8.838], [7.016, 2.098, 5.988], [4.957, 0.007, 6.089], [5.346, 5.989, 5.539], [6.513, 0.741, 8.458], [1.21, 9.049, 8.121], [5.143, 7.518, 6.149], [9.977, 2.309, 6.457], [5.978, 9.614, 12.772], [9.889, 10.14, 12.438], [0.181, 5.614, 12.93], [9.336, 6.486, 6.172], [7.905, 10.429, 8.476], [3.779, 0.817, 10.613], [2.366, 6.455, 7.366], [0.948, 1.643, 6.122], [4.25, 8.642, 14.508], [6.058, 1.404, 9.849], [7.331, 5.355, 7.237], [-0.062, 8.368, 14.373], [8.602, 1.874, 5.648], [4.111, 3.404, 9.828], [1.222, 7.476, 7.912], [6.362, 3.542, 5.588], [3.753, 7.246, 7.012], [2.174, 0.802, 6.802], [3.983, 6.176, 11.683], [5.979, 4.816, 6.518], [10.334, 9.829, 8.397], [5.356, 10.391, 7.687], [4.13, 4.898, 9.114], [1.809, 9.721, 6.774], [2.355, 6.263, 11.429], [5.122, 3.668, 13.296], [3.577, 0.885, 5.982], [9.222, 0.902, 10.339], [4.332, 4.95, 12.645], [9.775, 9.793, 14.057], [8.545, 7.534, 8.367], [7.086, 5.444, 21.567], [8.668, 4.066, 19.34], [1.834, 6.563, 21.864], [1.707, 6.863, 19.638], [8.576, 1.778, 16.245], [8.836, 1.311, 21.865], [7.25, 7.005, 17.862], [7.084, 7.97, 21.375], [8.826, 1.589, 19.663], [3.584, 3.979, 22.964], [3.576, 2.723, 21.381], [5.334, 7.936, 23.327], [1.834, 1.314, 21.865], [1.992, 9.439, 19.565], [5.336, 6.562, 21.859], [3.583, 9.228, 22.962], [1.837, 5.129, 23.394], [0.02, 1.458, 17.837], [8.876, 6.833, 19.735], [0.081, 7.969, 21.378], [7.164, 8.295, 19.37], [1.889, 0.474, 17.997], [3.801, 2.994, 19.195], [5.337, 5.127, 23.387], [0.082, 2.72, 21.383], [5.292, 9.276, 19.663], [5.229, 0.179, 18.286], [5.335, 1.312, 21.864], [8.835, 2.684, 23.335], [1.832, 7.936, 23.333], [5.334, 10.376, 23.39], [1.835, 10.378, 23.391], [3.584, 0.197, 21.572], [7.084, 2.72, 21.38], [5.425, 6.788, 19.68], [8.807, 5.574, 17.978], [5.495, 5.658, 17.914], [0.047, 2.968, 19.208], [3.53, 8.056, 19.305], [4.336, 3.865, 17.192], [6.797, 1.606, 18.033], [0.084, 9.225, 22.962], [7.085, 9.224, 22.96], [8.835, 10.374, 23.392], [5.356, 7.144, 16.408], [3.691, 9.314, 17.53], [1.762, 1.998, 16.148], [8.601, 0.429, 17.791], [-0.008, 4.404, 17.672], [7.085, 0.195, 21.573], [1.669, 5.694, 17.605], [7.324, 8.043, 15.999], [8.834, 7.933, 23.33], [0.185, 8.324, 19.292], [5.574, 4.027, 19.364], [7.086, 3.978, 22.96], [3.708, 1.447, 17.747], [8.834, 5.127, 23.389], [7.156, 4.615, 17.111], [0.085, 3.976, 22.966], [1.807, 1.638, 19.669], [5.334, 2.687, 23.332], [1.962, 7.369, 16.23], [0.085, 0.193, 21.572], [0.087, 5.442, 21.573], [1.833, 2.687, 23.337], [8.837, 6.561, 21.86], [3.576, 7.972, 21.378], [5.127, 1.468, 19.836], [3.584, 5.446, 21.572], [0.693, 9.456, 17.526], [2.077, 4.073, 18.943], [-0.058, 6.96, 17.679], [3.706, 7.976, 16.112], [6.508, 2.732, 15.987], [9.917, 3.734, 14.822], [4.375, 3.083, 14.586], [6.618, 4.054, 13.808], [7.688, 1.109, 12.551], [0.207, 8.252, 16.197], [2.082, 4.758, 15.646], [8.612, 6.497, 15.821], [6.794, 9.578, 17.553], [8.426, 5.398, 14.029], [1.02, 4.341, 14.22], [7.166, 2.933, 19.481], [6.171, 0.848, 14.804], [3.123, 3.2, 15.946], [-0.144, 2.069, 15.741], [3.563, 6.392, 18.025], [-0.028, 0.524, 14.754], [8.884, 9.41, 19.309]]}, "notes_on_the_results": {"known_limit": "Where our DFT code holds a lanthanide's 4f shell in the core, it uses pslibrary's PAW files with an added f projector. That projector was set by agreement with VASP, so a repeat in VASP isn't wholly independent. "}, "run_times": ["melt and quench of 2 cells with the learned potential PET-MAD, 64 runs (164 atoms): 2,119 to 5,181 s each on 4 vCPUs (AMD EPYC, Intel Xeon).", "r²SCAN relaxation in our DFT code, 128 runs (164 atoms): 123 to 855 s each on 16 vCPUs (AMD EPYC, Intel Xeon).", "HSE06 single point in our DFT code, 4 runs (164 atoms): 440 to 937 s each on 16 vCPUs (AMD EPYC, Intel Xeon)."]}